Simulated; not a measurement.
{"formula": "Zr2FeNi", "space_group": "Amm2", "property": "magnetic ground state among collinear orders", "method": {"name": "r²SCAN", "program": "dft", "known_error": "On metals of V to Ni other than oxides and halides in our tests, it told rightly whether a magnet has a net moment or is an antiferromagnet in 82 of 96, made strong magnets' net moments 14% too large on average, and gave moments to 13 of 22 that have no magnetic order. Its competing phases and elements may have used any of our builds. Put on one zero, their energies agreed within 0.13 meV per atom in nine of ten, but about one magnetic run in fifty ended in another state."}, "notes": ["The moments are spins alone, and a site's is that within a sphere whose radius is about 0.4 of its atom's shortest bond.", "A label such as Zr1 counts that element's sites, in the structure's order.", "Moments that are too large can reverse the polarisation's sign, as they do in iron.", "r²SCAN puts the magnetic metals Cr, Fe and Co too low in energy beside many of their compounds, so one that has been made can seem unstable, most of all where that element is among its competing phases.", "In our tests r²SCAN made most magnetic metals' net moments too large, a few by over half. A weak moment can be several times too large, and even a large one may not be real."], "caution": "Some of these results are doubtful; see the notes after them.", "values": {"magnetic_order": "ferromagnetic", "kind_of_order_is_decided_in_this_method": false, "net_moment_μB_per_formula_unit": 1.09, "magnetisation_T": 0.19, "site_moments_μB": {"Zr1": -0.17, "Zr2": -0.35, "Fe": 2.2}, "spin_polarisation_at_fermi_level_percent": -30, "list_of_orders": [{"order": "parallel spins", "energy_meV_per_magnetic_atom": 0}, {"order": "spins opposed in none of the Fe–Fe pairs at 3.44 Å, none at 3.89 Å and half at 5.38 Å", "energy_meV_per_magnetic_atom": 7.8}, {"order": "spins opposed in none of the Fe–Fe pairs at 3.44 Å, none at 3.89 Å and all at 5.38 Å", "energy_meV_per_magnetic_atom": 20}, {"order": "spins opposed in none of the Fe–Fe pairs at 3.44 Å, all at 3.89 Å and none at 5.38 Å", "energy_meV_per_magnetic_atom": 65}, {"order": "spins opposed in all of the Fe–Fe pairs at 3.44 Å, none at 3.89 Å and half at 5.38 Å", "energy_meV_per_magnetic_atom": 101}]}, "structure": {"cell": {"a": 3.891, "b": 3.435, "c": 10.189}, "sites": [["Zr", "2a", 0, 0, 0], ["Zr", "2b", 0.5, 0, 0.2871], ["Fe", "2a", 0, 0, 0.7185], ["Ni", "2b", 0.5, 0, 0.565]], "relaxed_in": "r²SCAN", "starting_structure": "a guess, made by putting other elements into another crystal's structure, and relaxing or resizing it with learned potentials"}, "ground_state": {"method": "r²SCAN", "program": "dft", "energy_above_hull_meV_per_atom": 129}, "notes_on_the_results": {"notes": ["By their coarse meshes of k-points, the list's energies can be several meV off.", "The polarisation is averaged over about 0.1 eV, and is negative since it favours the minority spin.", "The magnetic order is undecided, since the lowest states are too close to rank with confidence. One of them has opposed spins and no net moment, and the values are for another. The opposed moments on Zr are too small to count in the order's name, and over 0.5 μB they would make it ferrimagnetic.", "This is the lowest state found from 16 collinear starts. The list's distances and energies, per Fe, are from rougher runs with fewer k-points, on the structure relaxed from parallel spins. With the two compared states relaxed and with the full k-points, the best other state lies 3.8 meV per Fe higher. The best other state turns over less often than the simplest orders do, as with two layers up and two down, or unevenly, as with one spin in four. Against parallel spins, the lowest of the simplest lies at +15.9 meV per Fe with the full k-points. The list leaves out further states, from +70 up."]}}